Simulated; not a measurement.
{"series": "Core levels after adsorption of single atoms on bare Mo(110)", "what_changes": "the element", "about": "These values are gathered from the members' own records, and the series may have further members that aren't given here. A pair of members is compared in the methods that have both. The methods disagree on it if two put it in opposite orders, each by more than any stated margin, and it's otherwise too close to tell if one is within that margin. Signs are counted likewise. A percentage is null where the mean size is within the margin. Agreement between methods doesn't show that they're right.", "quantities": [{"quantity": "shift from the substrate's own line, of a surface atom that the species has changed, in eV", "methods_and_checks": ["Plane-wave PAW DFT in VASP 6.6.1, as the difference of total energies with and without a core hole, corrected on a surface for the hole's periodic images. Each functional takes the same structure, which r²SCAN+rVV10 in our DFT code relaxed, mostly from a learned potential's proposal. Each element's binding energies are tied to one measured line, so the functionals' agreement on their size shows little, and it's their changes between members that test them. The runs have a frozen core, and on our test molecules r²SCAN's 2p shifts of Al, Si, P and S were on average 6 to 7% larger than all-electron PySCF's, by up to 0.6 eV, and some metals' were off by as large a share or more. A small shift whose initial- and final-state parts nearly cancel can be off by a larger one. A member with unlike atoms of an element gives the sort that its note names. Unless the quantity names an element, that atom can be of another element from one member to the next, as the one that binds comes first. Outside metals each face has its own zero, its vacuum level, so a change of binding energy between faces includes that of their potentials, and spectra wouldn't show it as it stands. Members can differ in their site and coverage, and their own records have the known errors."], "members": [{"member": "H", "note": "3d5/2 of surface Mo bonded to H and 10 Mo", "r²SCAN": -0.15, "RPBE": -0.17, "PBEsol": -0.17}, {"member": "N", "note": "3d5/2 of surface Mo bonded to 10 Mo, and to N of the species", "r²SCAN": 0.06, "RPBE": 0.02, "PBEsol": 0.02}, {"member": "F", "note": "3d5/2 of surface Mo bonded to 10 Mo, and to F of the species; its sort is unchecked against measurements", "r²SCAN": -0.07, "RPBE": -0.1, "PBEsol": -0.09}, {"member": "S", "note": "3d5/2 of surface Mo bonded to 10 Mo, and to S of the species", "r²SCAN": -0.08, "RPBE": -0.11, "PBEsol": -0.11}, {"member": "Cl", "note": "3d5/2 of surface Mo bonded to 10 Mo, and to Cl of the species", "r²SCAN": -0.15, "RPBE": -0.17, "PBEsol": -0.16}, {"member": "Br", "note": "3d5/2 of surface Mo bonded to 10 Mo, and to Br of the species", "r²SCAN": -0.18, "RPBE": -0.2, "PBEsol": -0.19}], "agreement": {"margin": 0.1, "all methods": {"on_each_member's_sign": {"agree": 3, "disagree": 0, "too_close_to_tell": 3}, "on_each_pair's_order": {"agree": 5, "disagree": 0, "too_close_to_tell": 10}}, "RPBE against r²SCAN": {"on_each_member's_sign": {"agree": 3, "disagree": 0, "too_close_to_tell": 3}, "on_each_pair's_order": {"agree": 5, "disagree": 0, "too_close_to_tell": 10}, "mean_difference": -0.0267, "mean_absolute_difference_as_percent_of_the_mean_size": 23.2, "mean_absolute_difference_in_changes_between_members_as_percent_of_their_mean_size": 9.3}, "PBEsol against r²SCAN": {"on_each_member's_sign": {"agree": 3, "disagree": 0, "too_close_to_tell": 3}, "on_each_pair's_order": {"agree": 5, "disagree": 0, "too_close_to_tell": 10}, "mean_difference": -0.0217, "mean_absolute_difference_as_percent_of_the_mean_size": 18.8, "mean_absolute_difference_in_changes_between_members_as_percent_of_their_mean_size": 13.9}}}]}